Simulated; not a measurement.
{"formula": "Mg5CdS6", "space_group": "C2/m", "property": "point defect", "of": {"defect": "interstitial H"}, "method": {"name": "HSE06 supercell at one k-point, with the atoms held where r²SCAN left them after a search in PBEsol, and corrected for its size", "program": "VASP 6.6.1, with our DFT code for the band gap and the permittivities, and pydefect 0.10.1 for the correction", "known_error": "Hydrogen's levels were 0.09 eV from measured ones on average in eight semiconductors, though in wide gaps it came out deep where a shallow state is also seen."}, "notes": ["Charges from +1 to −1 were calculated, in a supercell of 48 atoms whose images lie 9.8 Å apart. There, at one mean-value k-point, away from Γ, VASP relaxed twelve defect structures with PBEsol, and then, with r²SCAN, the best at each charge that the defect held. A relaxation stops, often at its first step in the second functional, once it is predicted to gain under 4 meV more in the first or 8 meV in the second, and that gain is counted. One that runs out of steps may have up to 50 meV left. The size correction (after Kumagai and Oba) uses a static permittivity of 16.6 to 16.9 by axis.", "Only its likeliest places were calculated, so a lower one may have been missed. Only the nearest neighbours are listed, so longer bonds may be left out.", "The remaining notes are on the crystal's structure and ground state.", "The gap in r²SCAN is typically 20 to 30% too narrow, by our tests."], "caution": "Some of these results are doubtful; see the notes after them.", "values": {"host_band_gap_eV": 3.06, "stable_charges": [1, -1], "transition_levels": [{"charges": "+1/-1", "above_valence_band_eV": 2.53, "below_conduction_band_eV": 0.53}]}, "structure": {"cell": {"a": 6.436, "b": 11.143, "c": 6.434, "beta": 109.52}, "sites": [["Mg", "2a", 0, 0, 0], ["Mg", "4g", 0, 0.3349, 0], ["Mg", "4h", 0, 0.1674, 0.5], ["Cd", "2d", 0, 0.5, 0.5], ["S", "4i", 0.244, 0, 0.7561], ["S", "8j", 0.2448, 0.1704, 0.2466]], "relaxed_in": "r²SCAN", "starting_structure": "a calculated one from the Alexandria database"}, "ground_state": {"method": "r²SCAN", "program": "our DFT code", "energy_above_hull_meV_per_atom": 26, "magnetic_order": "none"}, "notes_on_the_results": {"notes": ["VASP then ran HSE06 on four of the defect's structures and on the perfect cell, with the atoms held. Those are the states that were stable in r²SCAN or might become so, and the hybrid hasn't tested any other charge. The valence-band top is the perfect cell's highest level, moved by r²SCAN's step from its k-point to the true top, and the gap of 3.1 eV is HSE06's by our DFT code.", "As the Fermi level rises through the gap, the defect's charge goes from +1 to −1. (+1/−1) lies 2.53 eV above the valence-band top and 0.53 eV below the conduction-band bottom. It takes more than one electron at once (negative U), and there the charge 0 lies 0.40 eV higher.", "Counting from the valence-band top, the study from r²SCAN's energies, in the same gap, has (+1/−1) at 2.58 eV.", "At a charge of +1, it has 1 S at 1.41 Å. At a charge of −1, it has 1 Cd at 1.69 Å.", "HSE06 often makes so wide a gap too narrow, by a few tenths of an eV or, in the widest, by over 2 eV, so levels may lie further from one edge or both than is given, and one just inside the true gap may be missed."]}, "run_times": {"this_property": ["Our DFT code, r²SCAN single point (12 atoms, 36 k-points): 10 s on 4 vCPUs (AMD EPYC).", "Our DFT code, HSE06 single point with band energies (12 atoms, 36 k-points, bands at 3 k-points): 44 s on 16 vCPUs (AMD EPYC).", "Our DFT code, r²SCAN single point with band energies (12 atoms, 100 k-points, bands at 4 k-points): 17 s on 4 vCPUs (AMD EPYC).", "Our DFT code, r²SCAN DFPT Γ-point phonons, permittivity and Born charges with their ground state (12 atoms, 80 k-points, further k-points of its own for the field's response): 46 s on 16 vCPUs (AMD EPYC).", "pydefect, finite-size charge corrections, 17 runs: 2 to 3 s each on 4 vCPUs (AMD EPYC), summing to 44 s.", "Its runs, timed or not, include those on the perfect crystal, and the semilocal search for the defect's structures."]}}